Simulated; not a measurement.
{"formula": "ZrCu", "space_group": "Pnma", "property": "Bader charges", "method": {"name": "r²SCAN, with Bader's analysis of the density", "program": "our DFT code", "known_error": "In our tests on over 100 crystals, our DFT code's and VASP's mean charges of an element differed by 0.01 e in the median, and by about 0.3 e at most, in perchlorates, where our DFT code's match a calculation with all the electrons."}, "notes": ["A Bader charge is not an oxidation state: in a salt it's usually smaller, and in an alloy it also counts how the atoms share the space.", "Our own script averages the atoms' charges, and gives any maximum of the density on a bond between two like atoms of a non-metal or metalloid to those atoms.", "Electrons between the atoms, as in an electride, count as an atom's unless the density has a maximum there."], "values": {"mean_charges_e": {"Zr": 1.26, "Cu": -1.26}, "mean_basin_volumes_Å3": {"Zr": 16.3, "Cu": 18.5}}, "structure": {"cell": {"a": 6.019, "b": 4.161, "c": 5.555}, "sites": [["Zr", "4c", 0.1614, 0.25, 0.1377], ["Cu", "4c", 0.0491, 0.25, 0.6265]], "relaxed_in": "r²SCAN", "starting_structure": "a calculated one from the Alexandria database"}, "ground_state": {"method": "r²SCAN", "program": "our DFT code", "energy_above_hull_meV_per_atom": 15, "magnetic_order": "none"}, "run_times": {"this_property": ["Our DFT code, r²SCAN single point with Bader charges (8 atoms, 630 k-points): 44 s on 4 vCPUs (Intel Xeon)."]}}